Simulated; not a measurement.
{"formula": "LaMnO3", "space_group": "Pm-3m", "property": "electric field gradients and quadrupole couplings", "method": {"name": "r²SCAN+U (U = 1.7 eV on Mn)", "program": "dft", "known_error": "In our tests on 74 crystals, none a known magnet or with a U, 83 quadrupole couplings lay typically 10% from the measured ones, but small ones can be far off, and in four salts with nearly degenerate d orbitals Fe's Mössbauer splittings were mostly 1.6 to 3 times too large."}, "notes": ["The gradients are for atoms at rest. Vzz is the tensor's principal value of largest size. A coupling is the size of eQVzz/h, for the isotope's tabulated quadrupole moment Q (Stone, IAEA, INDC(NDS)-0833, 2021).", "The gradients are those of the magnetic state, whose order, uneven filling of the orbitals or slight distortion can give a site a gradient or an asymmetry that the structure's symmetry forbids. Where it makes a site's atoms differ, the largest is given. An NQR line leaves out the hyperfine field of that order, which would split it.", "The remaining notes are on the crystal's structure and ground state.", "r²SCAN+U can choose the wrong magnetic order, or give one to a crystal that really has none."], "caution": "The crystal's structure or ground state is in some doubt; see the notes after the results.", "values": {"sites": {"La": {"Vzz_1e21_V_per_m2": 0.0}, "Mn": {"Vzz_1e21_V_per_m2": 0.0}, "O": {"Vzz_1e21_V_per_m2": 4.57, "asymmetry": 0.0, "Vzz_axis": "along ⟨100⟩ (towards a neighbouring Mn)", "isotope": "17O", "quadrupole_coupling_size_MHz": 2.83, "highest_NQR_line_MHz": 0.849}}}, "structure": {"cell": {"a": 3.907}, "sites": [["La", "1a", 0, 0, 0], ["Mn", "1b", 0.5, 0.5, 0.5], ["O", "3c", 0, 0.5, 0.5]], "relaxed_in": "r²SCAN+U (U = 1.7 eV on Mn)", "starting_structure": "a calculated one from the Alexandria database"}, "ground_state": {"method": "r²SCAN+U", "program": "dft", "energy_above_hull_meV_per_atom": 50, "magnetic_order": "ferromagnetic", "kind_of_order_is_decided_in_this_method": false}, "notes_on_the_results": {"notes": ["Among the atoms of O, Vzz lies along 3 different directions.", "By Löwdin's projections, O's p orbital along the axis of Vzz holds 1.61 electrons, and the two across it 1.71 each on average. These counts move charge from anions to cations, so they compare only between sites with like neighbours, and to about 0.03 electron. In our tests an imbalance of under 0.2 electron followed the gradient poorly.", "The remaining notes are on the crystal's structure and ground state.", "The crystal lies 50 meV per atom above another structure of this formula, a measured one (COD 1006141) in space group Pnma.", "The Mn ions lie on a symmetry axis and, by a rough count from the net moment, may have their d level partly filled, and no run started from a Jahn–Teller distortion that alternates from ion to ion. So r²SCAN+U could have missed a gap that needs such a distortion, or an order of the orbitals or charges.", "The electrons with a U may settle in several states, and this is the lowest that a search found in this cell.", "The crystal comes out as a metal with its U, which suits insulators: a U favours moments, and an order of charges or orbitals that would open a gap can be missed."]}, "run_times": {"this_property": ["r²SCAN+U single point with electric field gradients, 2 runs (5 atoms, spin-polarised): 22 s (3,456 k-points) and 63 s (6,912 k-points) on 4 vCPUs (Intel Xeon).", "r²SCAN+U single point (5 atoms, 1,458 k-points, spin-polarised): 25 s on 4 vCPUs (Intel Xeon).", "Together these used 7.3 vCPU-minutes."]}}